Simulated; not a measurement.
{"formula": "TaPt2Cu", "space_group": "Pmmn", "property": "optical response and colour of a metal", "method": {"name": "r²SCAN", "program": "dft", "known_error": "In our tests on 21 metals, its reflectance near 633 nm missed the measured one by 4 percentage points in the median, but by 19 to 28 in copper, TiN and AuAl₂, and in an earlier test by 38 in VN."}, "notes": ["The spectrum is that of independent particles, without local fields or spin–orbit coupling. The free electrons' damping isn't calculated, but taken as 0.1 eV. The transitions between bands are smeared by 0.1 eV, and their lifetimes, which would smooth peaks and dips, are left out.", "A reflectance is a flat surface's at normal incidence, and the colour is that of its mirror reflection in daylight. They and ε are means over polarisations. The film is free-standing and has that mean ε, and the sunlight is AM1.5G. The sphere is far smaller than the wavelength, and a value for a range is a mean over photon energy.", "r²SCAN puts the filled d bands of Cu too high, so any transitions from them begin too low, in a true metal by some tenths of an eV.", "The lowest plasmon is taken as the first energy at which ε₁ rises through zero with an ε₂ under 2, or under 5 if that zero is sharp. The strongest peak of energy loss can lie far higher. Over 8 eV ε₁ often grazes zero, so the plasmon can be many eV wide, and another zero could have counted. Its energy hasn't been tested against measurement."], "values": {"unscreened_plasma_energy_of_free_electrons_eV": 4.32, "least_unscreened_plasma_energy_over_polarisations_eV": 3.99, "polarisation_of_plasmon_and_onset": "along a", "lowest_plasmon_eV": 14.19, "interband_onset_eV": null, "reflectance_percent": {"450 nm": 54, "550 nm": 52, "633 nm": 54, "650 nm": 54}, "permittivity_at_633_nm": {"ε1": 9.3, "ε2": 25}, "interband_ε2": {"0.5 eV": 32, "0.75 eV": 17, "1 eV": 17, "1.25 eV": 22, "1.5 eV": 25, "2 eV": 24, "3 eV": 19, "5 eV": 12}, "colour_CIELAB": {"L*": 78, "a*": 1, "b*": -1, "C*": 1}, "sunlight_absorbed_by_an_opaque_piece_percent": 46, "daylight_through_a_10_nm_film_percent": 18, "width_of_hyperbolic_range_eV": 0.0, "absorption_of_a_small_sphere_in_water_um2_per_um3": {"400 to 700 nm": 9.8, "700 to 1350 nm": 4.0}, "mean_interband_ε2_from_800_to_2500_nm": 21}, "structure": {"origin_choice": 2, "cell": {"a": 4.551, "b": 5.493, "c": 4.737}, "sites": [["Ta", "2a", 0.25, 0.25, 0.1615], ["Pt", "4e", 0.25, 0.5013, 0.6815], ["Cu", "2b", 0.25, 0.75, 0.1765]], "relaxed_in": "r²SCAN", "starting_structure": "a calculated one from the Open Quantum Materials Database"}, "ground_state": {"method": "r²SCAN", "program": "dft", "energy_above_hull_meV_per_atom": 0, "magnetic_order": "none"}, "notes_on_the_results": {"notes": ["The free electrons' plasma energy is 4.32 eV (4.7 along a, 4.2 along b and 4.0 along c). The plasmon is given for light polarised along a, where the crystal conducts best. That polarisation's ε₁ first rises through zero at 0.87 eV, but with an ε₂ of 17 that is too damped to count as a plasmon. The lowest zero that is sharp, or has little loss, is the plasmon at 14.19 eV.", "Up to 8 eV, the mean ε₂ of the transitions between bands has a local peak of 26 at 1.8 eV. For light polarised along a, the ε₂ of the transitions between bands is already over 1 at 0.3 eV, the lowest energy that is looked at, so no onset is given. A clear window, in which it stays under 1 just above the plasmon, is looked for only where the plasmon lies under 5 eV.", "At 633 nm, depending on the polarisation, it reflects 50% along a, 57% along b and 54% along c, a contrast of 7 points.", "The absorption of a small sphere of it in water has no strong, clear peak between 0.5 and 5 eV, but rises to 44 μm² per μm³ by 5 eV. The sphere's plasmon needs ε₁ near −3.5 and a small ε₂.", "From 3.38 eV to 4.47 eV, ε₁ is negative for one polarisation and positive for another. But to count as hyperbolic it has to be larger in size than ε₂ in both, and no such range is 0.05 eV wide. Within that stretch it comes nearest at 4.08 eV, where ε is 5.3 + 19i along a, −5.3 + 20i along b and 1.2 + 15i along c."]}, "run_times": {"this_property": ["r²SCAN single point with independent-particle optics (8 atoms, 490 k-points, 245-point k-mesh for the optics, 137 bands, k·p interpolation between the k-points): 82 s on 4 vCPUs (AMD EPYC)."]}}